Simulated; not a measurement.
{"formula": "SrSiTeO6", "space_group": "P-31c", "property": "spin–orbit splittings at the band edges", "method": {"name": "r²SCAN with spin–orbit coupling", "program": "dft", "known_error": "In our tests on 11 semiconductors with no atom heavier than tellurium, r²SCAN's split-off energies were typically 5% under the measured ones (in Carrier and Wei, arXiv:cond-mat/0403409), while its gaps are usually too narrow, and its spin splittings have had only one test against measurement (Sakano et al., arXiv:1205.3005)."}, "notes": ["The bands, and so the gap, were made self-consistent with spin–orbit coupling, with no atom moved.", "The crystal has an inversion, which with time reversal keeps every level twofold, so no band's spins are split.", "The remaining notes are on the crystal's structure and ground state.", "The gap in r²SCAN is typically 20 to 30% too narrow, by our tests."], "values": {"r²SCAN_gap_without_the_coupling_eV": 4.3, "r²SCAN_gap_with_the_coupling_eV": 4.3, "valence_top_at": "H", "conduction_bottom_at": "Γ", "valence_spin_splitting_meV": 0, "valence_spin_splitting_coefficient_α_eV_Å": 0, "conduction_spin_splitting_meV": 0, "conduction_spin_splitting_coefficient_α_eV_Å": 0}, "structure": {"cell": {"a": 4.953, "c": 10.873}, "sites": [["Sr", "2b", 0, 0, 0], ["Si", "2c", "1/3", "2/3", 0.25], ["Te", "2d", "2/3", "1/3", 0.25], ["O", "12i", 0.0189, 0.3913, 0.1542]], "relaxed_in": "r²SCAN", "starting_structure": "a calculated one from the Alexandria database"}, "ground_state": {"method": "r²SCAN", "program": "dft", "energy_above_hull_meV_per_atom": 8, "magnetic_order": "none"}, "notes_on_the_results": {"notes": ["Without the coupling, neither edge is a threefold level that lies clear of the other bands, so no split-off energy is given."]}, "run_times": {"this_property": ["r²SCAN+SOC single point with band energies (18 atoms, 48 k-points, with a search for the band edges over many further k-points): 18 s on 16 vCPUs (AMD EPYC)."]}}